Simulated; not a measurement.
{"formula": "La3Ni2B2N3", "space_group": "I4/mmm", "property": "surface energy and work function", "of": {"face": "(1 0 1)", "terminations": ["Ni, with B at 0.18 Å beneath it as cut", "La, with N at 0.48 Å and La at 0.97 Å beneath it as cut"]}, "method": {"name": "r²SCAN on a slab", "program": "dft", "known_error": "In our r²SCAN tests, work functions were 0.2 eV too low on average and up to 0.7 (37 faces of 16 crystals), and five elements' mean surface energies within 21% of measurement; compounds' are untested."}, "notes": ["The slab has no spin, so any moment that Ni would take up at the face is left out.", "The surface stress is rough: in our test on one face of a metal, it went from 0.8 to 1.9 N/m with the mesh and the thickness.", "The slab's two sides differ, so its energy and stress are their means, and any pair of numbers is in the order of the terminations.", "The slab is bare and stoichiometric. A learned potential (PET-OMat) chose its cut and starting positions, from which r²SCAN relaxed it, with its middle held. A reconstruction may have been missed, and no other thickness was tried."], "values": {"mean_surface_energy_J_per_m2": 1.58, "work_function_eV": [2.89, 2.32], "mean_tensile_surface_stress_averaged_over_directions_N_per_m": 0.8, "outer_atoms_move_out_from_slab_middle_A": [{"Ni": -0.41}, {"La": -0.06}]}, "structure": {"cell": {"a": 3.761, "c": 19.882}, "sites": [["La", "2a", 0, 0, 0], ["La", "4e", 0, 0, 0.3691], ["Ni", "4d", 0, 0.5, 0.25], ["B", "4e", 0, 0, 0.2006], ["N", "2b", 0, 0, 0.5], ["N", "4e", 0, 0, 0.1279]], "relaxed_in": "r²SCAN", "starting_structure": "a measured one from the Crystallography Open Database", "slab": {"atoms": 30, "thickness_A": 11.1, "surface_cell": {"a": 3.76, "b": 10.29, "gamma": 100.5}}}, "ground_state": {"method": "r²SCAN", "program": "dft", "energy_above_hull_meV_per_atom": 14, "magnetic_order": "none"}, "notes_on_the_results": {"notes": ["The cut breaks 18.4 La–La (3.72 to 3.76 Å), 15.8 La–N (2.66 Å), 10.5 La–Ni (3.02 Å), 5.3 Ni–B (2.12 Å) and 5.3 Ni–Ni (2.66 Å) bonds per nm², besides 13.1 La–B (3.00 to 3.35 Å) contacts, for the two new faces together.", "Another cut of this face gives 1.59 J/m²."]}, "run_times": {"this_property": ["The learned potential PET-OMat, first guess at the structure, which DFT may not use (10 atoms): 9 s on 4 vCPUs (AMD EPYC).", "The learned potential PET-OMat, screening and relaxations of candidate slabs, 3 runs (at most 112 atoms): from 61 s (1 face) to 4.5 min (13 faces) on 16 vCPUs, summing to 6.9 min.", "r²SCAN relaxation in a fixed cell, 5 runs (cell with vacuum): from 21 s (20 atoms, 100 k-points, 6 steps) to 3.3 min (80 atoms, 14 k-points, 8 steps) on 16 vCPUs (AMD EPYC), summing to 8.7 min.", "r²SCAN single point, 10 runs: from 22 s (20 atoms, 225 k-points, cell with vacuum) to 2.6 min (80 atoms, 33 k-points, cell with vacuum) on 16 vCPUs (AMD EPYC), summing to 12 min.", "Together these used 7.5 vCPU-hours.", "These runs were for 5 cuts of its faces together."]}}